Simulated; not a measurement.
{"formula": "Li2SO4·H2O", "space_group": "P2_1", "property": "relaxed structure and ground state", "method": {"name": "PBEsol", "program": "dft", "in_general": "The crystal is relaxed with density functional theory in a plane-wave PAW code, using PBEsol, a GGA functional, with spin. DFT starts from a learned potential's guess (PET-MAD or PET-OMat) where that lies near the starting structure, and from the starting structure too where the guess goes far. A few collinear magnetic orders are tried wherever a moment survives, and the relaxation keeps the starting symmetry unless such an order lowers it. All this is at 0 K, for perfectly ordered crystals, without zero-point energy, spin–orbit coupling, a Hubbard U or long-range dispersion forces."}, "structure": {"cell": {"a": 5.491, "b": 4.802, "c": 8.178, "beta": 106.7}, "sites": [["Li", "2a", 0.0634, 0, 0.3948], ["Li", "2a", 0.1991, 0.514, 0.0078], ["H", "2a", 0.4741, 0.8643, 0.3196], ["H", "2a", 0.4902, 0.612, 0.5409], ["S", "2a", 0.2071, 0.0158, 0.7907], ["O", "2a", 0.0661, 0.1258, 0.6193], ["O", "2a", 0.0986, 0.1395, 0.9218], ["O", "2a", 0.1752, 0.7076, 0.7905], ["O", "2a", 0.4171, 0.9372, 0.4157], ["O", "2a", 0.4789, 0.0931, 0.8281]], "relaxed_in": "PBEsol", "starting_structure": "a measured one from the Crystallography Open Database", "before_relaxation": {"space_group": "P2_1", "cell": {"a": 5.454, "b": 4.857, "c": 8.173, "beta": 107.37}, "sites": [["Li", "2a", 0.0609, 0, 0.3943], ["Li", "2a", 0.1967, 0.5103, 0.0062], ["H", "2a", 0.4673, 0.9042, 0.3082], ["H", "2a", 0.4955, 0.643, 0.5634], ["S", "2a", 0.2076, 0.0134, 0.7922], ["O", "2a", 0.0662, 0.1273, 0.6217], ["O", "2a", 0.1003, 0.1364, 0.9217], ["O", "2a", 0.169, 0.7148, 0.7896], ["O", "2a", 0.4127, 0.9854, 0.397], ["O", "2a", 0.478, 0.0844, 0.8297]]}}, "values": {"volume_Å3_per_atom": 10.33, "density_g_per_cm3": 2.06, "formation_energy_eV_per_atom": -1.719, "band_gap_eV": 5.78, "least_direct_gap_eV": 5.78, "magnetic_order": "none"}, "measured": ["Measured at an unlisted temperature: a = 5.454 Å, b = 4.857 Å, c = 8.173 Å and β = 107.37° (Smith et al., The Journal of Chemical Physics, 1968; COD 1008190). The relaxed volume is the same. In the measured cell, the relaxed fractional coordinates put every atom within 0.24 Å of its measured place."], "notes_on_the_results": {"notes": ["Relaxed Li₂SO₄·H₂O: space group P2_1, 20 atoms in the primitive cell, 10.33 Å³ per atom, 2.06 g/cm³", "Neighbours: Li1 and Li2 have 4 O at 1.92 to 1.98 Å [LiO₄ tetrahedron, angles 100 to 125°]. H1 and H2 have 1 O at 0.99 Å, and face 1 O at 1.84 to 1.85 Å (O–H···O 155 to 157°). S has 4 O (1 at 1.48 and 3 at 1.49 Å). O1, O2 and O3 have 1 S at 1.49 Å and 2 Li at 1.92 to 1.98 Å. O4 has 2 H at 0.99 Å (110° apart) and 1 Li at 1.92 Å. O5 has 1 S at 1.48 Å and 1 Li at 1.93 Å. The shortest Li–Li distance is 3.15 Å.", "Formation energy: −1.719 eV per atom, from bcc Li (space group Im-3m), H₂ molecules, orthorhombic S₈ (space group Fddd) and O₂ molecules.", "Magnetism: no moments survive from a start with parallel spins.", "Band gap (PBEsol): 5.78 eV, direct, at Γ."]}, "run_times": {"this_calculation": ["PBEsol single point, 2 runs (20 atoms): 9 s (48 k-points, spin-polarised) and 12 s (200 k-points) on 4 vCPUs (AMD EPYC).", "PBEsol relaxation (20 atoms, 48 k-points, 7 steps): 14 s on 4 vCPUs (AMD EPYC).", "PBEsol single point with band energies (20 atoms, 48 k-points, bands at 112 k-points): 7 s on 16 vCPUs (AMD EPYC).", "PBEsol single point with band energies (20 atoms, 48 k-points, bands at 11 k-points): 5 s on 4 vCPUs (AMD EPYC).", "Together these used 4.5 vCPU-minutes."]}}